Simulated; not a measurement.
{"formula": "Sr3Cu2Sc2O5S2", "space_group": "I4/mmm", "property": "an insulator's optical gap, which is its quasiparticle gap less the exciton's binding", "method": {"name": "G₀W₀ with the Bethe–Salpeter equation, starting from the crystal as relaxed in r²SCAN", "program": "dft", "as_run": ["Optical gap by G₀W₀ and the Bethe–Salpeter equation, in the DFT code, from r²SCAN's states on its structure from r²SCAN. Spin–orbit coupling, phonons and the ions' screening are left out."], "by_quantity": ["optical gap: G₀W₀ and the Bethe–Salpeter equation, for the lowest exciton, which may be dark or indirect"], "in_general": "The lowest singlet exciton's binding energy is taken off G₀W₀'s gap from r²SCAN. Spin–orbit coupling, phonons and the ions' screening are left out. The result missed 45 measured optical gaps above 3 eV by 0.4 eV on average, against HSE06's 0.8. It averaged 0.3 eV too low above 5 eV. Those tests extrapolated the basis, where this calculation takes the DFT code's correction for it, and their errors needn't hold where compact d or f levels form a band edge. The DFT code calculates the quasiparticle levels and solves the equation. Our own scripts extrapolate both in k-points, apply the DFT code's correction for the incomplete basis, subtract the binding from the gap, and use the Wannier–Mott formula for an exciton that is too wide.", "caveats": ["No parameter was fitted to measurement, but r²SCAN is G₀W₀'s usual start here because it came nearest to measured gaps in tests, which may have included this crystal."]}, "notes": ["Optical gap by G₀W₀ and the Bethe–Salpeter equation, in the DFT code, from r²SCAN's states on its structure from r²SCAN. Spin–orbit coupling, phonons and the ions' screening are left out."], "caution": "Some of these results are doubtful; see the notes after them.", "values": {"optical_gap_by_G₀W₀_and_the_Bethe–Salpeter_equation_in_eV": 3.03, "energy_of_the_lowest_direct_exciton_by_G₀W₀_and_the_Bethe–Salpeter_equation_in_eV": 3.03, "excess_of_the_least_direct_gap_over_the_band_gap_by_G₀W₀_before_the_exciton_in_eV": 0, "binding_energy_of_the_exciton_that_the_optical_gap_counts_in_eV": 0.3, "band_gap_by_G₀W₀_before_the_exciton_in_eV": 3.33, "is_found_to_have_a_dark_or_weak_lowest_exciton_with_no_bright_line_within_0.4_eV_(counted_as_no_if_its_brightness_isn't_calculated)": false}, "structure": {"cell": {"a": 4.068, "c": 25.936}, "sites": [["Sr", "2a", 0, 0, 0], ["Sr", "4e", 0, 0, 0.1445], ["Cu", "4d", 0, 0.5, 0.25], ["Sc", "4e", 0, 0, 0.4237], ["O", "2b", 0, 0, 0.5], ["O", "8g", 0, 0.5, 0.0864], ["S", "4e", 0, 0, 0.3009]], "relaxed_in": "r²SCAN", "starting_structure": "a measured one from the Crystallography Open Database"}, "notes_on_the_results": {"notes": ["Band gap by G₀W₀: 3.33 eV, direct, at Γ. Other k-points, in another valley or along a flat band, lie so near an edge in energy that whether the gap is direct is too close to tell. Taken at face value, the valence band is 0.05 eV lower at a point near k = (0.12, 0, 1) than at Γ. Here k is in the reciprocal axes of the conventional cell.", "On r²SCAN's bands, all moved by one shift, the equation binds the lowest singlet exciton by 0.31 eV below the least direct gap, with an electronic permittivity of 4.71 in the random-phase approximation, after numerical corrections to the 0.36 and 0.32 eV that meshes of 81 and 200 k-points give. On G₀W₀'s own levels, by a run on a coarse mesh, that becomes 0.30 eV.", "The lowest singlet (2 states alike) is bright.", "Optical gap: 3.03 eV, with a numerical error of about 0.25 eV. That error's share from the basis isn't measured for this crystal, but is taken as 40% of G₀W₀'s correction for it, and at least 0.25 eV.", "The compact d levels of Cu converge very slowly with the basis in GW, so where they form a band edge, the gap rests on the DFT code's correction for that basis, and may be off by a few tenths of an eV."], "on_the_method": {"caveats": ["The compact d levels of Cu converge very slowly with the basis in GW, so where they form a band edge, the gap rests on the DFT code's correction for that basis, and may be off by a few tenths of an eV."], "uncertainty_of_the_calculation": {"optical gap": "0.25 eV"}}}, "run_times": {"this_calculation": ["G₀W₀@r²SCAN quasiparticle energies with their ground state (14 atoms, 25 k-points, 553 bands, 100 eV screening cutoff): 18 s on 4 vCPUs (AMD EPYC).", "G₀W₀@r²SCAN quasiparticle energies with their ground state (14 atoms, 49 k-points, 553 bands, 100 eV screening cutoff): 35 s on 16 vCPUs (Intel Xeon).", "G₀W₀@r²SCAN quasiparticle energies without the basis correction, with their ground state (14 atoms, 49 k-points, 553 bands, 100 eV screening cutoff): 2.0 min on 4 vCPUs (Intel Xeon).", "G₀W₀@r²SCAN quasiparticle energies with the basis correction, with their ground state (14 atoms, 49 k-points, 372 bands, 100 eV screening cutoff): 1.7 min on 4 vCPUs (Intel Xeon).", "r²SCAN single point with band energies, 2 runs (14 atoms, bands at 14 k-points): 10 s (49 k-points) and 10 s (243 k-points) on 4 vCPUs (Intel Xeon).", "r²SCAN single point with band energies (14 atoms, 243 k-points, bands at 53 k-points): 8 s on 16 vCPUs (AMD EPYC).", "r²SCAN DFPT permittivity and Born charges with their ground state (14 atoms, 128 k-points, 512-point k-mesh for the field's response in a reduced basis): 3.6 min on 16 vCPUs (AMD EPYC).", "BSE@r²SCAN singlet and triplet excitons with their ground state and RPA screening, 5 runs (14 atoms): from 11 s (25 k-points, 6 valence and 8 conduction bands, 172 empty bands in the screening, 50 eV screening cutoff) to 3.5 min (200 k-points, 6 valence and 8 conduction bands, 172 empty bands in the screening, 50 eV screening cutoff) on 16 vCPUs, summing to 6.7 min.", "BSE@G₀W₀@r²SCAN singlet exciton with its quasiparticle energies and ground state (14 atoms, 81 k-points, 6 valence and 8 conduction bands, 487 empty bands in the screening, 100 eV screening cutoff): 16 min on 16 vCPUs (AMD EPYC).", "Together these used 7.4 vCPU-hours."]}}